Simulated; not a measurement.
{"material": "amorphous SiO₂/largely crystalline HfO₂ with an oxide layer of 75% Li and 25% W", "family": "dipole layers between amorphous silica and largely crystalline hafnia", "design": {"dopant": "Li", "codopant": "W", "share": 25}, "added_cations_1e14_per_cm2": {"Li": 5.44, "W": 1.81}, "method": "Learned potentials made this structure. NEP89 quenched the two films, and PET-MAD relaxed them, and then, with every mass set to 25 u, melted the middle of the stack at 5000 K, held it at 3200 K for 4.5 ps, cooled it to 1400 K in 9 ps and then to 100 K, and relaxed it. r²SCAN at 500 eV (PAW, Γ point, dipole correction) then relaxed it for up to 12 steps, towards 0.12 eV/Å. Atoms tagged 0 stayed where the potentials put them, and those tagged 2 moved as one body. The undoped stacks' and crystalline oxides' values were calculated beforehand in the DFT code, with the same PAW files. A threshold shift is the vacuum step of a blank, which is the same stack with a layer of HfO₂, less this stack's.", "check_against_measurements": "This method missed its check: for six elements, differences between mean shifts were 0.32 V off, where 0.25 was allowed and predicting no change gives 0.44. That supports a large change's direction, and not its size. The other quantities are unchecked. No measured shift was compared for Li. No measured shift was compared for W.", "limits": "There is no silicon channel, gate metal or fixed charge, and the layer was put at the interface by hand. The potentials have no explicit long-range electrostatics. PET-MAD's energies favour large dipoles more than r²SCAN's do, so it probably exaggerates differences between layers. The slab's free faces can set its gap. The melt's height is fixed by an assumed volume for each oxide, which the added thickness mostly repeats.", "note": "This is one small glass. Its step scatters from glass to glass by 0.6 to 1.2 V, depending on the layer, so only the mean of many is a prediction. A state's shares are as the DFT code divides it among the atoms, and another division would give other shares.", "zero_of_the_shifts": "The blank only adds HfO₂ to HfO₂, which should shift nothing, yet its vacuum step lies 0.26 ± 0.05 V from that of the stack with no layer, for an unknown cause. So the zero of these shifts is unsure by about that much, and those from the blank were mostly more negative than the measured ones.", "threshold_shift_of_all_cells_V": {"mean": -0.741, "standard_error": 0.079, "cells": 127, "mean_from_the_stack_with_no_layer": -0.474}, "r2SCAN": {"vacuum_step_hafnia_less_silica_eV": -0.917, "slab_gap_eV": 3.66, "highest_filled_state_shares": {"O": 0.96, "Si": 0.0, "Hf": 0.04, "W": 0.0, "Li": 0.0}, "lowest_empty_state_shares": {"O": 0.38, "Si": 0.0, "Hf": 0.07, "W": 0.53, "Li": 0.01}, "threshold_shift_V": -0.434, "largest_force_left_eV_per_angstrom": 0.116, "dopants": {"Li": {"effective_coordination_number": 2.82, "oxygen_bond_angstrom": 1.939, "share_of_its_oxygens_on_Si": 0.29, "share_of_its_oxygens_on_Hf": 0.57}, "W": {"effective_coordination_number": 4.43, "oxygen_bond_angstrom": 1.836, "share_of_its_oxygens_on_Si": 0.0, "share_of_its_oxygens_on_Hf": 0.7}}, "Si_O_Si_bridges": 46, "oxygens_on_one_Si": 4, "O_O_bonds": 0}, "structure_from_the_learned_potentials": {"cell_angstrom": [10.5, 10.5, 28.0], "elements": "O O O O Si O O Si O Si O Si O O O O O Si Si O O Si Si Si O Si O O O Si O O O Si Si O O O Si O Si O O Si O Si O O Si O O O O O Si O O O O O O Si O Si Si O O O Si O O Si O O Hf O O O O O Hf O Hf Hf O O O Hf Hf O Hf Hf O O Hf Hf O O O O O O O O O Hf O O Hf Hf O O O O O O O Hf O O O Hf Hf Hf O Hf Hf O O O Hf O O O Hf O O O Hf O Hf O Hf O O O O W O O Li O W Li O O Li Li O Li Li", "tags": "11101010110011101010101001111111010100000111000000000001100111001111000111221212221211212222211111112212122121221211212111211122221221122111212211111111111111111", "positions_angstrom": [[2.736, 5.472, 11.397], [7.852, 8.288, 9.678], [1.36, 2.064, 12.905], [5.884, 2.443, 5.471], [1.914, 1.226, 11.639], [0.564, 1.267, 5.386], [8.079, 4.211, 11.116], [8.22, 1.629, 8.272], [8.828, 5.97, 9.267], [3.982, 5.136, 10.377], [4.979, 0.571, 7.237], [3.121, 4.092, 7.654], [6.893, 8.98, 12.097], [0.603, 9.127, 9.718], [1.142, 7.592, 11.848], [8.508, 2.124, 5.232], [9.47, 9.142, 11.702], [9.2, 8.319, 5.849], [1.595, 8.12, 8.945], [8.0, 7.351, 5.243], [5.57, 0.964, 9.874], [5.835, 0.018, 8.49], [8.092, 8.322, 11.307], [1.862, 1.843, 8.749], [3.276, 1.653, 5.603], [4.463, 7.748, 9.046], [8.464, 1.951, 9.851], [3.256, 4.936, 8.974], [0.011, 5.252, 11.254], [1.307, 6.196, 11.015], [9.344, 2.423, 12.47], [1.261, 6.61, 9.439], [7.012, 6.582, 7.52], [8.944, 5.528, 10.832], [3.934, 6.487, 6.141], [3.086, 8.455, 9.521], [9.583, 1.3, 7.468], [5.411, 6.386, 5.447], [4.66, 1.943, 6.421], [0.157, 7.94, 5.199], [6.974, 6.236, 5.918], [1.503, 10.185, 11.933], [3.377, 1.92, 9.266], [10.376, 1.918, 13.626], [1.915, 0.639, 7.657], [9.534, 1.0, 5.865], [1.792, 3.168, 7.786], [2.84, 7.321, 5.282], [8.152, 7.243, 8.48], [7.395, 0.229, 8.083], [2.162, 9.77, 5.396], [4.149, 7.168, 7.583], [7.429, 4.682, 5.6], [3.195, 5.057, 6.366], [1.643, 8.293, 5.779], [3.926, 2.331, 15.323], [4.868, 6.521, 10.1], [9.048, 9.944, 5.598], [7.467, 2.858, 7.513], [8.359, 6.754, 11.737], [4.73, 3.694, 10.714], [8.148, 2.597, 11.358], [4.41, 3.12, 7.51], [1.981, 0.748, 6.012], [4.444, 2.068, 10.429], [1.146, 1.654, 10.209], [5.5, 8.986, 8.866], [3.557, 1.458, 11.681], [7.337, 3.072, 5.905], [9.196, 7.953, 7.452], [1.437, 8.235, 7.376], [0.536, 9.03, 11.344], [9.105, 0.772, 16.802], [0.478, 8.672, 19.106], [2.169, 0.548, 22.373], [0.416, 6.946, 22.797], [5.847, 0.724, 16.781], [2.172, 9.794, 20.788], [2.046, 0.82, 16.769], [5.67, 9.802, 20.785], [9.168, 0.549, 22.371], [5.669, 7.275, 20.986], [9.148, 10.104, 18.748], [5.669, 0.552, 22.369], [5.661, 8.309, 17.223], [0.402, 0.718, 18.723], [5.669, 2.025, 20.979], [7.404, 2.165, 17.378], [7.42, 8.388, 21.269], [7.42, 4.506, 22.742], [5.668, 5.801, 22.374], [0.42, 3.134, 21.271], [3.92, 4.505, 22.745], [0.403, 3.358, 19.085], [7.589, 7.405, 17.033], [0.399, 2.241, 17.259], [7.252, 5.855, 18.418], [7.247, 3.196, 15.254], [2.334, 8.683, 17.264], [0.067, 2.77, 15.007], [0.419, 4.504, 22.742], [9.17, 7.27, 20.976], [3.964, 0.528, 18.315], [7.422, 6.948, 22.796], [5.776, 3.406, 17.135], [7.42, 3.138, 21.268], [2.169, 7.267, 20.982], [9.997, 0.402, 14.017], [3.918, 8.386, 21.272], [9.144, 4.87, 18.643], [7.419, 9.756, 22.744], [0.418, 9.754, 22.739], [7.372, 3.363, 19.116], [2.169, 2.017, 20.981], [3.862, 10.033, 15.246], [3.978, 8.684, 19.185], [3.917, 6.947, 22.801], [5.484, 4.656, 18.725], [9.17, 2.02, 20.981], [7.16, 5.984, 15.42], [3.857, 3.457, 19.156], [2.138, 4.682, 18.625], [3.918, 3.138, 21.27], [3.862, 7.299, 17.609], [9.18, 8.71, 17.336], [2.143, 10.088, 18.675], [2.168, 5.798, 22.374], [5.668, 4.553, 20.787], [3.918, 1.697, 22.797], [3.92, 9.755, 22.746], [9.372, 9.652, 15.416], [7.418, 1.699, 22.794], [9.166, 9.798, 20.786], [2.174, 6.204, 17.122], [5.752, 9.852, 18.619], [9.17, 4.547, 20.784], [0.419, 1.695, 22.8], [0.41, 5.898, 18.926], [0.515, 7.396, 17.416], [1.849, 3.539, 16.986], [9.169, 5.8, 22.368], [9.116, 3.389, 17.224], [0.42, 8.383, 21.268], [2.171, 4.546, 20.789], [9.351, 6.205, 16.996], [3.909, 5.988, 19.069], [5.138, 4.504, 14.053], [3.976, 0.896, 16.322], [0.403, 8.443, 15.532], [7.434, 8.643, 19.1], [6.415, 0.218, 11.663], [4.943, 5.641, 16.757], [6.026, 4.598, 15.543], [2.173, 3.278, 15.102], [7.76, 8.564, 15.244], [6.793, 2.021, 11.981], [9.091, 3.971, 15.381], [2.026, 9.385, 15.478], [7.403, 0.69, 18.809], [6.78, 8.179, 13.75], [5.992, 2.818, 13.414]]}, "structure_after_r2SCAN": {"cell_angstrom": [10.5, 10.5, 28.0], "elements": "O O O O Si O O Si O Si O Si O O O O O Si Si O O Si Si Si O Si O O O Si O O O Si Si O O O Si O Si O O Si O Si O O Si O O O O O Si O O O O O O Si O Si Si O O O Si O O Si O O Hf O O O O O Hf O Hf Hf O O O Hf Hf O Hf Hf O O Hf Hf O O O O O O O O O Hf O O Hf Hf O O O O O O O Hf O O O Hf Hf Hf O Hf Hf O O O Hf O O O Hf O O O Hf O Hf O Hf O O O O W O O Li O W Li O O Li Li O Li Li", "tags": "11101010110011101010101001111111010100000111000000000001100111001111000111221212221211212222211111112212122121221211212111211122221221122111212211111111111111111", "positions_angstrom": [[2.648, 5.483, 11.381], [7.83, 8.298, 9.652], [1.262, 2.198, 12.78], [5.884, 2.443, 5.471], [1.866, 1.242, 11.625], [0.564, 1.267, 5.386], [7.888, 4.309, 11.002], [8.22, 1.629, 8.272], [8.853, 5.993, 9.251], [3.922, 5.153, 10.395], [4.979, 0.571, 7.237], [3.121, 4.092, 7.654], [6.8, 9.003, 12.016], [0.58, 9.149, 9.723], [1.061, 7.609, 11.844], [8.508, 2.124, 5.232], [9.402, 9.176, 11.685], [9.2, 8.319, 5.849], [1.563, 8.132, 8.949], [8.0, 7.351, 5.243], [5.535, 0.955, 9.86], [5.835, 0.018, 8.49], [8.031, 8.352, 11.281], [1.862, 1.843, 8.749], [3.276, 1.653, 5.603], [4.438, 7.754, 9.049], [8.414, 1.99, 9.827], [3.237, 4.941, 8.973], [-0.074, 5.262, 11.268], [1.225, 6.21, 11.011], [9.226, 2.618, 12.287], [1.199, 6.626, 9.438], [7.012, 6.582, 7.52], [8.873, 5.563, 10.814], [3.934, 6.487, 6.141], [3.056, 8.452, 9.522], [9.583, 1.3, 7.468], [5.411, 6.386, 5.447], [4.66, 1.943, 6.421], [0.157, 7.94, 5.199], [6.974, 6.236, 5.918], [1.428, 10.213, 11.973], [3.367, 1.957, 9.279], [10.247, 2.131, 13.427], [1.915, 0.639, 7.657], [9.534, 1.0, 5.865], [1.792, 3.168, 7.786], [2.84, 7.321, 5.282], [8.152, 7.243, 8.48], [7.395, 0.229, 8.083], [2.162, 9.77, 5.396], [4.149, 7.168, 7.583], [7.429, 4.682, 5.6], [3.195, 5.057, 6.366], [1.643, 8.293, 5.779], [3.486, 2.699, 14.96], [4.818, 6.532, 10.118], [9.048, 9.944, 5.598], [7.467, 2.858, 7.513], [8.298, 6.787, 11.72], [4.664, 3.709, 10.76], [7.99, 2.7, 11.253], [4.41, 3.12, 7.51], [1.981, 0.748, 6.012], [4.43, 2.068, 10.451], [1.118, 1.625, 10.178], [5.477, 8.988, 8.857], [3.511, 1.435, 11.676], [7.337, 3.072, 5.905], [9.196, 7.953, 7.452], [1.437, 8.235, 7.376], [0.474, 9.057, 11.347], [8.656, 1.125, 16.432], [0.051, 9.018, 18.728], [1.707, 0.908, 21.98], [-0.045, 7.307, 22.405], [5.388, 1.083, 16.4], [1.711, 10.155, 20.396], [1.608, 1.175, 16.412], [5.208, 10.162, 20.393], [8.706, 0.909, 21.978], [5.208, 7.635, 20.594], [8.705, 10.492, 18.373], [5.207, 0.912, 21.977], [5.184, 8.669, 16.848], [-0.042, 1.066, 18.36], [5.207, 2.385, 20.587], [6.963, 2.511, 16.993], [6.958, 8.749, 20.876], [6.958, 4.867, 22.35], [5.207, 6.162, 21.981], [-0.041, 3.494, 20.878], [3.459, 4.866, 22.353], [-0.069, 3.715, 18.71], [7.135, 7.806, 16.735], [-0.018, 2.596, 16.914], [6.771, 6.201, 18.037], [6.841, 3.658, 14.789], [1.874, 9.032, 16.842], [-0.202, 3.086, 14.731], [-0.043, 4.864, 22.35], [8.708, 7.63, 20.584], [3.515, 0.874, 17.928], [6.96, 7.309, 22.403], [5.384, 3.788, 16.702], [6.958, 3.499, 20.876], [1.707, 7.628, 20.59], [9.869, 0.631, 13.808], [3.456, 8.747, 20.88], [8.674, 5.207, 18.244], [6.958, 10.117, 22.351], [-0.044, 10.114, 22.347], [6.928, 3.706, 18.72], [1.708, 2.378, 20.589], [3.39, 10.403, 14.833], [3.497, 9.037, 18.794], [3.455, 7.307, 22.408], [5.019, 4.999, 18.325], [8.709, 2.381, 20.589], [6.626, 6.47, 14.99], [3.418, 3.802, 18.765], [1.688, 5.052, 18.256], [3.457, 3.498, 20.878], [3.4, 7.652, 17.218], [8.778, 9.07, 16.996], [1.694, 10.416, 18.28], [1.707, 6.158, 21.982], [5.207, 4.913, 20.395], [3.457, 2.058, 22.404], [3.459, 10.116, 22.354], [8.958, 9.94, 15.097], [6.956, 2.059, 22.402], [8.705, 10.158, 20.393], [1.72, 6.541, 16.749], [5.277, 10.222, 18.223], [8.708, 4.907, 20.392], [-0.043, 2.056, 22.408], [-0.061, 6.239, 18.54], [0.062, 7.721, 17.044], [1.449, 3.878, 16.665], [8.707, 6.16, 21.976], [8.676, 3.738, 16.813], [-0.042, 8.744, 20.876], [1.71, 4.906, 20.397], [8.856, 6.568, 16.636], [3.462, 6.345, 18.684], [4.701, 4.882, 13.641], [3.514, 1.248, 15.93], [-0.076, 8.652, 15.142], [6.978, 8.994, 18.685], [6.311, 0.247, 11.696], [4.452, 5.977, 16.356], [5.587, 5.012, 15.13], [1.822, 3.707, 14.824], [7.291, 8.965, 14.964], [6.638, 2.112, 11.876], [8.722, 4.234, 14.957], [1.556, 9.645, 14.99], [6.942, 1.045, 18.427], [6.473, 8.065, 13.598], [5.734, 3.226, 13.062]]}, "run_times": ["melt and quench of 2 cells with the learned potential PET-MAD, 64 runs (161 atoms): 2,930 to 5,419 s each on 4 vCPUs (AMD EPYC, Intel Xeon).", "r²SCAN relaxation, 127 runs (161 atoms): 95 to 744 s each on 16 vCPUs (AMD EPYC, Intel Xeon).", "HSE06 single point, 4 runs (161 atoms): 447 to 603 s each on 16 vCPUs (AMD EPYC, Intel Xeon)."]}